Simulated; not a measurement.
{"material": "amorphous Mg₀.₇Sc₀.₃O₁.₁₅ on 4H-SiC", "family": "amorphous insulators on GaN and silicon carbide", "design": {"channel": "4H-SiC", "host": "Mg", "guest": "Sc", "share": 0.3, "nitrogen": 0}, "what": "one cell of amorphous Mg₀.₇Sc₀.₃O₁.₁₅", "formula": "Mg42Sc18O69", "method": "Quenched from the melt with the learned potential PET-MAD, which also gave the vibrations, and relaxed with its cell in r²SCAN (our DFT code). The gap with vibrations is from one snapshot, so its difference from the gap at rest is noisy. A gap is at Γ. It passes over one filled level for every 20 anions, and up to as many empty ones that are spread over fewer than ten atoms. The optical permittivity is from r²SCAN in VASP.", "check_against_measurements": {"summary": "Barriers for holes were compared with 18 photoemission values from three groups, mostly of simple oxides on GaN. A change of insulator within one group's values was 0.63 eV off, against 1.03 eV for predicting no change, but among the metal oxides alone it was hardly better than predicting no change. Barriers for electrons failed the same check (1.6 eV off, no better than no change), and oxynitrides, the interface's own dipole and the other properties are unchecked.", "properties": {"barrier for holes": {"bar": "missed, with an error in a change of 0.63 eV, where 0.5 was allowed and predicting no change gives 1.03", "least_change_taken_as_resolved": "0.65 eV"}}, "failed": {"barrier for electrons": "an error in a change of 1.63 eV, against a bar of 0.50 and 1.60 for predicting no change"}}, "known_limit": "Against 12 measured cases on GaN and SiC, ten of this method's conduction edges were within about 0.8 eV, as often high as low. MgO's was about 3 eV too low, and that of an oxide of Al and Ti 1.5 eV too high. So a change in the barrier for electrons between insulators was no better than predicting none.", "caveats": ["By our own rule, a cell is partly crystallised if its cations' strongest Bragg peak is over half a perfect crystal's. Glassy ones have 0.15 to 0.4 of it, and some lie between.", "The hybrid's gaps of these glasses can miss those of real films by about 2 eV either way. Silica's is 9.9 eV against a measured 8.9 (Afanas'ev and Stesmans, 2000), and MgO's barriers on GaN are 2.3 eV for holes and 0.1 for electrons, against a measured 1.2 and 2.8 (Supardan and colleagues, 2019)."], "quench_ps": 14.4, "partly_crystallised": false, "density_g_cm3": 3.28, "optical_permittivity_zz": 3.374, "gap_ev": {"r2scan": 4.137, "hse06": 5.082, "dielectric_dependent_pbe0": 6.248, "dielectric_dependent_pbe0_with_vibrations": 6.135}, "cations": {"Mg": {"anions_around": 4.81, "median_bond_angstrom": 2.039}, "Sc": {"anions_around": 5.889, "median_bond_angstrom": 2.102}}, "largest_force_left_ev_angstrom": 0.02, "structure_from_learned_potential": {"lattice_angstrom": [[11.406, 0.0, 0.0], [0.0, 11.406, 0.0], [0.0, 0.0, 11.406]], "sites_fractional": [["Sc", 0.6749, 0.5045, 0.7727], ["O", 0.501, 0.5073, 0.0261], ["O", 0.4281, 0.942, 0.8229], ["O", 0.811, 0.0583, 0.4584], ["Mg", 0.0439, 0.6406, 0.5173], ["O", 0.3956, 0.1483, 0.2388], ["O", 0.814, 0.1486, 0.9456], ["Sc", 0.4921, 0.7768, 0.7568], ["O", 0.8104, 0.6624, 0.335], ["Mg", 0.0893, 0.7922, 0.3468], ["Sc", 0.921, 0.1272, 0.5928], ["Sc", 0.2167, 0.1338, 0.5312], ["Sc", 0.0932, 0.1164, 0.9764], ["Mg", 0.7717, 0.814, 0.7022], ["Mg", 0.6012, 0.2451, 0.7013], ["Mg", 0.566, 0.3568, 0.444], ["O", 0.0253, 0.1342, 0.7993], ["O", 0.5282, 0.4554, 0.2947], ["Mg", 0.097, 0.9183, 0.14], ["Mg", 0.2627, 0.0489, 0.2864], ["O", 0.9054, 0.7147, 0.0528], ["O", 0.1724, 0.1958, 0.3652], ["O", 0.4138, 0.299, 0.7602], ["O", 0.754, 0.3811, 0.3972], ["Mg", 0.4503, 0.3815, 0.9109], ["Mg", 0.0033, 0.8816, 0.6095], ["O", 0.1316, 0.7978, 0.5131], ["Sc", 0.6864, 0.4524, 0.0268], ["O", 0.7937, 0.2163, 0.6838], ["O", 0.0912, 0.858, 0.7622], ["O", 0.6278, 0.3613, 0.869], ["Mg", 0.6415, 0.2028, 0.9467], ["O", 0.2729, 0.3636, 0.1664], ["O", 0.6269, 0.4016, 0.6058], ["Sc", 0.1491, 0.5026, 0.2372], ["Mg", 0.8549, 0.9876, 0.3107], ["O", 0.2304, 0.018, 0.9137], ["O", 0.3198, 0.7237, 0.8388], ["O", 0.2304, 0.2376, 0.9287], ["O", 0.8506, 0.9724, 0.6715], ["Mg", 0.6996, 0.0182, 0.5887], ["Mg", 0.1391, 0.3756, 0.9827], ["O", 0.2258, 0.4496, 0.3901], ["O", 0.5718, 0.1157, 0.8175], ["O", 0.5858, 0.7939, 0.9093], ["O", 0.0293, 0.2586, 0.0641], ["Mg", 0.6658, 0.3606, 0.2499], ["O", 0.61, 0.8659, 0.6333], ["Mg", 0.3463, 0.5614, 0.7415], ["O", 0.9161, 0.5216, 0.5157], ["O", 0.3957, 0.5051, 0.582], ["O", 0.0888, 0.5234, 0.0603], ["Mg", 0.161, 0.2597, 0.7645], ["O", 0.6206, 0.2054, 0.3249], ["Mg", 0.2148, 0.7645, 0.6821], ["O", 0.7589, 0.4916, 0.1868], ["Sc", 0.0014, 0.8028, 0.9152], ["Mg", 0.4104, 0.4763, 0.1692], ["O", 0.4149, 0.2663, 0.4619], ["O", 0.1642, 0.088, 0.1465], ["Mg", 0.3324, 0.7615, 0.2265], ["Mg", 0.9301, 0.5521, 0.9844], ["Sc", 0.0494, 0.2136, 0.2319], ["O", 0.0512, 0.3728, 0.8252], ["O", 0.9817, 0.9736, 0.0041], ["O", 0.186, 0.2985, 0.5993], ["Mg", 0.2946, 0.5801, 0.4752], ["Mg", 0.8918, 0.6013, 0.702], ["O", 0.8384, 0.4433, 0.7327], ["O", 0.4555, 0.2225, 0.0039], ["Mg", 0.1126, 0.5187, 0.7731], ["Mg", 0.1512, 0.0154, 0.7522], ["O", 0.4175, 0.8298, 0.089], ["Sc", 0.5881, 0.8899, 0.1774], ["O", 0.7658, 0.9034, 0.185], ["Mg", 0.6478, 0.6045, 0.2816], ["Sc", 0.8876, 0.3044, 0.8267], ["O", 0.8527, 0.3972, 0.9765], ["Mg", 0.3071, 0.2094, 0.0933], ["Mg", 0.3122, 0.3054, 0.3301], ["Mg", 0.8804, 0.027, 0.8361], ["O", 0.2916, 0.0988, 0.693], ["O", 0.7247, 0.6432, 0.6689], ["O", 0.1803, 0.5991, 0.6363], ["O", 0.0008, 0.6323, 0.8399], ["Sc", 0.8828, 0.4987, 0.3335], ["O", 0.626, 0.7156, 0.1424], ["O", 0.6155, 0.03, 0.0635], ["Mg", 0.5031, 0.6824, 0.0227], ["Mg", 0.7988, 0.2113, 0.3782], ["O", 0.9397, 0.2646, 0.4894], ["Mg", 0.2802, 0.8602, 0.458], ["Mg", 0.5548, 0.5604, 0.5846], ["O", 0.1577, 0.7945, 0.0193], ["O", 0.5135, 0.6002, 0.7549], ["Sc", 0.3838, 0.1443, 0.8495], ["Sc", 0.4922, 0.1103, 0.4062], ["O", 0.3775, 0.8264, 0.6096], ["Sc", 0.3124, 0.8716, 0.9452], ["O", 0.0167, 0.3841, 0.2842], ["O", 0.8783, 0.1458, 0.2233], ["O", 0.7361, 0.5894, 0.9221], ["O", 0.2966, 0.6093, 0.1541], ["O", 0.8225, 0.856, 0.8707], ["O", 0.3338, 0.0219, 0.4533], ["O", 0.6086, 0.6594, 0.4531], ["O", 0.0611, 0.6251, 0.3349], ["Mg", 0.8148, 0.3776, 0.5701], ["Mg", 0.7823, 0.6635, 0.5028], ["Mg", 0.869, 0.7632, 0.2132], ["O", 0.5552, 0.1052, 0.5721], ["Mg", 0.4345, 0.9994, 0.649], ["O", 0.5448, 0.9239, 0.3454], ["O", 0.9098, 0.7424, 0.5956], ["Sc", 0.2164, 0.6239, 0.9962], ["O", 0.9805, 0.884, 0.2661], ["O", 0.3691, 0.7231, 0.394], ["O", 0.0802, 0.0378, 0.5803], ["O", 0.257, 0.4942, 0.8767], ["O", 0.6747, 0.2816, 0.1005], ["Mg", 0.8143, 0.0263, 0.0744], ["Mg", 0.8534, 0.2633, 0.0802], ["O", 0.2201, 0.8798, 0.2779], ["Sc", 0.7426, 0.7463, 0.9879], ["Mg", 0.5473, 0.1697, 0.155], ["Mg", 0.5778, 0.969, 0.9042], ["Mg", 0.0892, 0.3503, 0.4581], ["Mg", 0.357, 0.3421, 0.6038], ["Sc", 0.516, 0.802, 0.4711]]}, "structure_after_r2scan": {"lattice_angstrom": [[11.332, -0.162, 0.003], [-0.162, 11.59, -0.105], [0.003, -0.105, 11.312]], "sites_fractional": [["Sc", 0.6735, 0.5037, 0.7735], ["O", 0.5041, 0.5038, 0.0251], ["O", 0.4274, 0.9382, 0.8224], ["O", 0.8093, 0.0596, 0.4585], ["Mg", 0.0437, 0.6446, 0.5164], ["O", 0.3936, 0.1501, 0.2395], ["O", 0.8138, 0.1472, 0.9455], ["Sc", 0.4926, 0.7787, 0.7568], ["O", 0.8134, 0.6629, 0.3355], ["Mg", 0.088, 0.79, 0.3428], ["Sc", 0.9219, 0.1282, 0.594], ["Sc", 0.2202, 0.1369, 0.5315], ["Sc", 0.0939, 0.1161, 0.9772], ["Mg", 0.7728, 0.8139, 0.699], ["Mg", 0.6003, 0.2441, 0.7025], ["Mg", 0.5672, 0.3553, 0.4454], ["O", 0.0288, 0.1296, 0.7998], ["O", 0.5264, 0.45, 0.2949], ["Mg", 0.0929, 0.9196, 0.139], ["Mg", 0.2594, 0.0496, 0.2861], ["O", 0.9059, 0.7165, 0.0531], ["O", 0.1728, 0.1991, 0.3666], ["O", 0.4177, 0.2952, 0.761], ["O", 0.7569, 0.3807, 0.3988], ["Mg", 0.4548, 0.3758, 0.9122], ["Mg", 0.0042, 0.8848, 0.6061], ["O", 0.1311, 0.8003, 0.511], ["Sc", 0.688, 0.4506, 0.0287], ["O", 0.7918, 0.2196, 0.6817], ["O", 0.0932, 0.8596, 0.7604], ["O", 0.6329, 0.3577, 0.8682], ["Mg", 0.6418, 0.2017, 0.9472], ["O", 0.2717, 0.3633, 0.166], ["O", 0.623, 0.4031, 0.6082], ["Sc", 0.1508, 0.4997, 0.2371], ["Mg", 0.8555, 0.9887, 0.3107], ["O", 0.2341, 0.0197, 0.9174], ["O", 0.3175, 0.7244, 0.8361], ["O", 0.2316, 0.2392, 0.9291], ["O", 0.8497, 0.9746, 0.6724], ["Mg", 0.6988, 0.0172, 0.5909], ["Mg", 0.1378, 0.3755, 0.982], ["O", 0.2297, 0.4484, 0.3893], ["O", 0.5695, 0.1136, 0.8173], ["O", 0.5885, 0.7984, 0.9101], ["O", 0.0305, 0.2574, 0.0641], ["Mg", 0.6671, 0.3611, 0.2519], ["O", 0.6123, 0.8622, 0.6315], ["Mg", 0.3454, 0.5661, 0.7456], ["O", 0.9139, 0.5262, 0.5179], ["O", 0.3946, 0.5092, 0.5856], ["O", 0.0857, 0.5213, 0.0619], ["Mg", 0.1599, 0.2581, 0.7664], ["O", 0.6203, 0.2064, 0.327], ["Mg", 0.2137, 0.7649, 0.6793], ["O", 0.7592, 0.493, 0.1894], ["Sc", 0.0023, 0.8014, 0.9117], ["Mg", 0.4102, 0.4776, 0.168], ["O", 0.415, 0.2642, 0.4666], ["O", 0.1592, 0.0888, 0.1489], ["Mg", 0.3301, 0.7612, 0.2229], ["Mg", 0.9288, 0.5546, 0.9853], ["Sc", 0.0497, 0.215, 0.2327], ["O", 0.049, 0.3684, 0.8232], ["O", 0.9795, 0.9739, 0.0023], ["O", 0.1896, 0.2989, 0.6025], ["Mg", 0.2944, 0.5807, 0.477], ["Mg", 0.8915, 0.6045, 0.7011], ["O", 0.8392, 0.4474, 0.7349], ["O", 0.4579, 0.2218, 0.0056], ["Mg", 0.1089, 0.513, 0.7668], ["Mg", 0.1525, 0.0156, 0.7519], ["O", 0.4184, 0.8281, 0.0864], ["Sc", 0.5852, 0.8879, 0.175], ["O", 0.765, 0.9028, 0.1809], ["Mg", 0.6482, 0.6046, 0.28], ["Sc", 0.8814, 0.308, 0.8265], ["O", 0.8543, 0.3979, 0.9793], ["Mg", 0.3077, 0.2115, 0.0943], ["Mg", 0.3171, 0.307, 0.3308], ["Mg", 0.8849, 0.0228, 0.8394], ["O", 0.2936, 0.0967, 0.693], ["O", 0.7226, 0.6397, 0.6676], ["O", 0.1763, 0.6006, 0.6318], ["O", 0.0066, 0.6309, 0.8408], ["Sc", 0.8863, 0.5015, 0.3342], ["O", 0.6244, 0.7141, 0.1418], ["O", 0.6141, 0.0309, 0.0668], ["Mg", 0.5011, 0.6784, 0.0187], ["Mg", 0.7984, 0.2112, 0.3801], ["O", 0.9415, 0.2647, 0.4911], ["Mg", 0.2809, 0.8614, 0.4539], ["Mg", 0.5571, 0.5633, 0.5874], ["O", 0.1558, 0.7951, 0.0188], ["O", 0.5141, 0.6041, 0.7625], ["Sc", 0.3833, 0.1431, 0.8506], ["Sc", 0.4915, 0.1092, 0.407], ["O", 0.378, 0.8274, 0.6065], ["Sc", 0.3097, 0.8714, 0.9449], ["O", 0.0158, 0.3837, 0.285], ["O", 0.8779, 0.1439, 0.2231], ["O", 0.7374, 0.5873, 0.9253], ["O", 0.299, 0.6089, 0.1473], ["O", 0.8291, 0.8468, 0.8653], ["O", 0.3303, 0.0232, 0.4509], ["O", 0.6068, 0.6594, 0.4516], ["O", 0.0637, 0.6226, 0.3341], ["Mg", 0.8179, 0.379, 0.5706], ["Mg", 0.7817, 0.663, 0.5026], ["Mg", 0.8638, 0.7658, 0.2132], ["O", 0.5547, 0.1003, 0.5721], ["Mg", 0.4331, 0.9978, 0.6504], ["O", 0.5414, 0.9227, 0.3447], ["O", 0.9088, 0.7455, 0.5965], ["Sc", 0.2089, 0.6246, 0.9931], ["O", 0.9788, 0.8842, 0.2696], ["O", 0.3661, 0.723, 0.3909], ["O", 0.0796, 0.0408, 0.5779], ["O", 0.2513, 0.4962, 0.8746], ["O", 0.6772, 0.2815, 0.1019], ["Mg", 0.8119, 0.0305, 0.077], ["Mg", 0.8554, 0.2646, 0.0802], ["O", 0.22, 0.8795, 0.2734], ["Sc", 0.7435, 0.7459, 0.9868], ["Mg", 0.5475, 0.1693, 0.1566], ["Mg", 0.5756, 0.9707, 0.9065], ["Mg", 0.0944, 0.3475, 0.4591], ["Mg", 0.3613, 0.3469, 0.6079], ["Sc", 0.5159, 0.7999, 0.4692]]}, "run_times": ["r²SCAN and HSE06 on the channel's crystal in our DFT code (8 atoms): 8 s on 16 vCPUs (Intel Xeon).", "melt, quench and vibrations of the glass with PET-MAD, 6 runs (129 atoms): 1,053 to 1,224 s each on 4 vCPUs (Intel Xeon).", "r²SCAN relaxation of the glass in our DFT code, 6 runs (129 atoms): 95 to 346 s each on 16 vCPUs (AMD EPYC, Intel Xeon).", "levels of the glass in our DFT code, once with HSE06 and twice with dielectric-dependent PBE0, 6 runs (129 atoms): 349 to 527 s each on 16 vCPUs (AMD EPYC).", "melt and quench of the insulator on the channel with PET-MAD, 10 runs (294 atoms): 718 to 2,300 s each on 16 vCPUs (AMD EPYC, Intel Xeon).", "r²SCAN relaxation of the stack in our DFT code, 10 runs (390 atoms): 164 to 379 s each on 16 vCPUs (AMD EPYC, Intel Xeon)."]}